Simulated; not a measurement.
{"formula": "TaRhGa", "space_group": "P6_3/mmc", "property": "relaxed structure and formation energy", "method": {"name": "r²SCAN", "program": "dft", "known_error": "On alloys and other crystals with few anions or none in our tests, it missed measured formation enthalpies by 0.05 eV per atom and volumes by 1.5% on average. Its competing phases and elements may have used any of our builds. Put on one zero, their energies agreed within 0.13 meV per atom in nine of ten, but about one magnetic run in fifty ended in another state."}, "notes": ["A learned potential took the relaxation's first steps, and DFT finished it. No distortion of lower symmetry was looked for, except any that an order of spins or orbitals brings, so the crystal may be unstable against one.", "The values with spin–orbit coupling rest on a further run, with no atom moved. All the others leave it out.", "The hull is built from a list of measured and predicted phases of these elements, in the same method. Most of those were relaxed by a learned potential and then loosely by DFT, which in a few left the potential's cell as it was.", "In our tests the cohesive energies of 22 transition metals missed by 0.4 eV per atom on average, and a compound carries its elements' errors in proportion.", "The states at the Fermi level are averaged over about 0.1 eV.", "The formation energy is relative to bcc Ta, fcc Rh and α-Ga."], "caution": "Some of these results are doubtful; see the notes after them.", "values": {"formation_energy_eV_per_atom": -0.556, "energy_above_hull_meV_per_atom": 45, "cohesive_energy_eV_per_atom": 5.97, "band_gap_eV": 0.0, "states_at_fermi_level_per_eV_per_atom": 0.56, "unenhanced_sommerfeld_coefficient_mJ_per_K2_per_mol_of_atoms": 1.33, "density_g_per_cm3": 12.99, "volume_Å3_per_atom": 15.06, "magnetic_order": "none", "formation_energy_with_spin_orbit_eV_per_atom": -0.553, "band_gap_with_spin_orbit_eV": 0.0, "states_at_fermi_level_with_spin_orbit_per_eV_per_atom": 0.57, "dimensions_of_bonding": 3, "is_polar": false, "nearest_neighbours_Å": {"Rh–Ga": 2.56, "Ta–Ta": 2.66}, "neighbours": {"Ta": "2 Ta at 2.66 Å, 6 Rh at 2.88 Å and 6 Ga at 2.88 Å", "Rh": "5 Ga (3 at 2.56 and 2 at 2.66 Å) and 6 Ta at 2.88 Å", "Ga": "5 Rh (3 at 2.56 and 2 at 2.66 Å) and 6 Ta at 2.88 Å"}, "shortest_distances_of_other_pairs_Å": {"Rh–Rh": 3.69, "Ga–Ga": 3.69}, "lowest_mixture_of_other_formulas": [{"formula": "Rh2TaGa", "space_group": "I4/mmm", "share_of_atoms": 0.533, "formation_energy_eV_per_atom": -0.717, "structure_is_from": "OQMD"}, {"formula": "Ta3Ga2", "space_group": "P4/mbm", "share_of_atoms": 0.333, "formation_energy_eV_per_atom": -0.364, "structure_is_from": "the Materials Project"}, {"formula": "RhGa", "space_group": "Pm-3m", "share_of_atoms": 0.133, "formation_energy_eV_per_atom": -0.727, "structure_is_from": "the Materials Project"}], "energy_above_that_mixture_meV_per_atom": 45}, "structure": {"cell": {"a": 4.426, "c": 5.328}, "sites": [["Ta", "2a", 0, 0, 0], ["Rh", "2c", "1/3", "2/3", 0.25], ["Ga", "2d", "1/3", "2/3", 0.75]], "relaxed_in": "r²SCAN", "before_relaxation": {"source": "a calculated one from the Alexandria database", "space_group": "P6_3/mmc", "cell": {"a": 4.456, "c": 5.386}, "sites": [["Ta", "2a", 0, 0, 0], ["Rh", "2c", "1/3", "2/3", 0.25], ["Ga", "2d", "1/3", "2/3", 0.75]]}}, "notes_on_the_results": {"notes": ["Another structure of this formula, one from OQMD in space group P-62m, lies 18 meV per atom below the crystal. That structure has a formation energy of −0.573 eV per atom and 15.2 Å³ per atom, and is listed with 9 atoms in its primitive cell. On its own mesh of k-points, that structure's gap is zero in r²SCAN.", "No lower state came from starting with parallel or opposed spins."]}, "run_times": {"relaxation_and_ground_state": ["The learned potential PET-MAD, first guess at the structure, which DFT may not use (6 atoms): 19 s on 4 vCPUs (AMD EPYC).", "r²SCAN single point, 11 runs: from 5 s (6 atoms, 135 k-points, spin-polarised) to 22 s (12 atoms, 224 k-points, spin-polarised, light settings) on 4 vCPUs (Intel Xeon), summing to 2.0 min.", "r²SCAN single point (12 atoms, 256 k-points, spin-polarised, light settings): 13 s on 16 vCPUs (AMD EPYC).", "r²SCAN relaxation, 2 runs (6 atoms): 10 s (567 k-points, 6 steps) and 14 s (1,089 k-points, 5 steps) on 4 vCPUs (Intel Xeon).", "r²SCAN single point with band energies (6 atoms, 648 k-points, bands at 209 k-points): 12 s on 4 vCPUs (Intel Xeon).", "r²SCAN single point with density of states (6 atoms, 294 k-points, 2,352-point k-mesh for the density of states): 9 s on 4 vCPUs (Intel Xeon).", "r²SCAN+SOC single point with density of states (6 atoms, 294 k-points, 2,352-point k-mesh for the density of states): 8 s on 16 vCPUs (AMD EPYC).", "Together these used 18 vCPU-minutes."]}}